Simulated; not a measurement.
{"formula": "Ce2GdRu2", "space_group": "C2/c", "property": "electric field gradients and quadrupole couplings", "method": {"name": "r²SCAN", "program": "dft", "known_error": "In our tests on 74 crystals, none a known magnet or with a U, 83 quadrupole couplings lay typically 10% from the measured ones, but small ones can be far off, and in four salts with nearly degenerate d orbitals Fe's Mössbauer splittings were mostly 1.6 to 3 times too large."}, "notes": ["The gradients are for atoms at rest. Vzz is the tensor's principal value of largest size. A coupling is the size of eQVzz/h, for the isotope's tabulated quadrupole moment Q (Stone, IAEA, INDC(NDS)-0833, 2021).", "Spin–orbit coupling is left out, which can move the gradients at and beside Ce and Gd. In our tests it moved some heavy elements' by next to nothing, and Bi's in Bi₂Se₃ by over half.", "The gradient at Gd is less sure than the known error says: in our tests on three metals, Gd's was 0.4 to 1.6 times the measured one.", "The gradients are those of the magnetic state, whose order, uneven filling of the orbitals or slight distortion can give a site a gradient or an asymmetry that the structure's symmetry forbids. Where it makes a site's atoms differ, the largest is given. An NQR line leaves out the hyperfine field of that order, which would split it.", "The remaining notes are on the crystal's structure and ground state.", "r²SCAN leaves the 4f electron of trivalent Ce at the Fermi level, which can make an insulator a metal. A partly filled 4f shell has several states in r²SCAN, and a calculation can end in one that is up to 0.1 eV per atom above the lowest.", "r²SCAN can choose the wrong magnetic order in a metal."], "caution": "Some of these results are doubtful; see the notes after them.", "structure": {"cell": {"a": 9.237, "b": 7.857, "c": 6.45, "beta": 99.99}, "sites": [["Ce", "8f", 0.1698, 0.0564, 0.4459], ["Gd", "4e", 0, 0.6315, 0.25], ["Ru", "8f", 0.1471, 0.2646, 0.1932]], "relaxed_in": "r²SCAN", "starting_structure": "a guess, made by putting other elements into another crystal's structure, and relaxing or resizing it with learned potentials"}, "values": {"sites": {"Ce": {"Vzz_1e21_V_per_m2": null}, "Gd": {"Vzz_1e21_V_per_m2": 10.6, "asymmetry": 0.15, "Vzz_axis": "at 60° to its shortest bond (to Ru)", "isotope": "155Gd", "quadrupole_coupling_size_MHz": 324, "highest_NQR_line_MHz": 163}, "Ru": {"Vzz_1e21_V_per_m2": 15.0, "asymmetry": 0.72, "isotope": "101Ru", "quadrupole_coupling_size_MHz": 167, "highest_NQR_line_MHz": 46.3}}}, "ground_state": {"method": "r²SCAN", "program": "dft", "energy_above_hull_meV_per_atom": 19, "magnetic_order": "antiferromagnetic"}, "notes_on_the_results": {"notes": ["In 10²¹ V/m², Vzz comes out as +20.1 (asymmetry 0.55) at Ce. That isn't given as a value, since the f shell may be partly filled, and this calculation can't be relied on for which of its orbitals are filled.", "At Ru, a coarser mesh of k-points may change the gradient by up to a quarter, or by 0.04 × 10²¹ V/m² where it is small."]}, "run_times": {"this_property": ["r²SCAN single point with electric field gradients, 2 runs (20 atoms, spin-polarised): 3.8 min (192 k-points) and 6.8 min (400 k-points) on 16 vCPUs (Intel Xeon)."]}}